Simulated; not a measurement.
{"formula": "RbH3P2O6", "space_group": "P-1", "property": "orbital make-up of the electronic states", "method": {"name": "r²SCAN, with Löwdin's projections of the states", "program": "our DFT code", "known_error": "In our tests on 61 crystals, our DFT code and VASP agreed within 0.05 eV on a centre and 1 point on a share nine times in ten, but another choice of orbitals often changes a share by 10 to 60% of itself, and typically moves a centre by 0.1 eV, or by 0.3 for an early metal's d and 0.7 for a metal's p."}, "notes": ["Our DFT code projects the states on free atoms' orbitals, made orthogonal by Löwdin's method, and our own script averages over energy, so counts and shares are approximate.", "A shell's centre is the mean energy of the middle 80% of its filled states, over all its element's atoms, and its marks are the means around their 10% and 90% points. Its count includes its share of the bonds, so a formally empty shell has one too.", "What a shell has below the lowest energy that is counted, as in the 2s bands of N, O and F, is left out, so its count can be short.", "Energies are from the valence-band top, and states are counted down to −12 eV, or −17 for Rb 4p. A shell may have gaps between its marks, so its centre is a mean and needn't be a level. Weight in a distant band can pull a mark far out, and the centre too.", "The shares of the highest filled and the lowest empty state are means over any states that are degenerate with them. Those within 0.3 eV can differ, since a flatter band nearby can outweigh that state.", "These states are calculated without spin–orbit coupling, which would split Rb 4p.", "The remaining notes are on the crystal's structure and ground state.", "The gap in r²SCAN is typically 20 to 30% too narrow, by our tests."], "caution": "Some of these results are doubtful; see the notes after them.", "values": {"filled_shells": {"Rb 4p": {"electrons_per_atom": 6.0, "centre_eV": -8.41, "lower_mark_eV": -8.6, "upper_mark_eV": -8.2}, "H 1s": {"electrons_per_atom": 0.4, "centre_eV": -7.74, "lower_mark_eV": -9.7, "upper_mark_eV": -4.1}, "P 3p": {"electrons_per_atom": 1.5, "centre_eV": -5.36, "lower_mark_eV": -8.7, "upper_mark_eV": -1.8}, "O 2p": {"electrons_per_atom": 5.0, "centre_eV": -3.1, "lower_mark_eV": -7.5, "upper_mark_eV": -0.9}}, "shares_within_0.3_eV_of_the_valence_band_top_percent": {"O 2p": 74, "P 3p": 9, "H 1s": 1, "the rest": 16}, "shares_within_0.3_eV_of_the_conduction_band_bottom_percent": {"P 3p": 38, "O 2p": 17, "H 1s": 3, "the rest": 41}, "shares_of_the_highest_filled_state_percent": {"O 2p": 75, "P 3p": 9, "the rest": 15}, "shares_of_the_lowest_empty_state_percent": {"P 3p": 9, "H 1s": 5, "O 2p": 5, "the rest": 80}}, "structure": {"cell": {"a": 7.286, "b": 7.375, "c": 7.625, "alpha": 89.74, "beta": 64.16, "gamma": 62.88}, "sites": [["Rb", "2i", 0.0365, 0.3159, 0.2742], ["H", "2i", 0.1001, 0.8056, 0.2789], ["H", "2i", 0.3427, 0.2298, 0.8391], ["H", "2i", 0.4518, 0.7066, 0.6674], ["P", "2i", 0.3337, 0.0333, 0.63], ["P", "2i", 0.4657, 0.5672, 0.1461], ["O", "2i", 0.1326, 0.205, 0.6125], ["O", "2i", 0.2566, 0.8011, 0.2109], ["O", "2i", 0.3159, 0.4305, 0.8844], ["O", "2i", 0.3261, 0.8268, 0.6334], ["O", "2i", 0.3502, 0.0856, 0.8185], ["O", "2i", 0.3835, 0.447, 0.2943]], "relaxed_in": "r²SCAN", "starting_structure": "a calculated one from the Materials Project"}, "ground_state": {"method": "r²SCAN", "program": "our DFT code", "energy_above_hull_meV_per_atom": 42, "magnetic_order": "none"}, "notes_on_the_results": {"notes": ["The highest energy at which Rb 4p holds most of the states is −8.22 eV, with no empty range between that and the next filled states.", "The rest of the states lies in shells that aren't named, such as most elements' outer s, or in no orbital, as between the atoms. At the conduction-band bottom it is so large that the named shells are a poor description. Most metals' empty p shells aren't projected on, so their neighbours' counts and shares take in part of that weight."]}, "run_times": {"this_property": ["Our DFT code, r²SCAN single point with density of states (24 atoms, 80 k-points, 810-point k-mesh for the density of states): 65 s on 16 vCPUs (AMD EPYC)."]}}